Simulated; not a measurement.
{"formula": "Cs2AgCl5", "space_group": "I4mm", "property": "electric field gradients and quadrupole couplings", "method": {"name": "r²SCAN+rVV10", "program": "dft", "known_error": "In our tests on 74 crystals, 83 quadrupole couplings of various elements lay typically 10% from the measured ones, and within 25% four times in five, though small ones can be far off."}, "notes": ["The gradients are for atoms at rest. Vzz is the tensor's principal value of largest size. A coupling is the size of eQVzz/h, for the isotope's tabulated quadrupole moment Q (Stone, IAEA, INDC(NDS)-0833, 2021). A site's number counts its element's sites in the structure's order."], "caution": "The crystal's structure or ground state is in some doubt; see the notes after the results.", "values": {"sites": {"Cs": {"Vzz_1e21_V_per_m2": 6.84, "asymmetry": 0.12, "isotope": "133Cs", "quadrupole_coupling_size_MHz": 0.567, "highest_NQR_line_MHz": 0.121}, "Ag": {"Vzz_1e21_V_per_m2": -11.1, "asymmetry": 0.0}, "Cl1": {"Vzz_1e21_V_per_m2": 5.34, "asymmetry": 0.0, "Vzz_axis": "along c (towards a neighbouring Ag)", "isotope": "35Cl", "quadrupole_coupling_size_MHz": 10.5, "highest_NQR_line_MHz": 5.27}, "Cl2": {"Vzz_1e21_V_per_m2": 24.0, "asymmetry": 0.12, "Vzz_axis": "towards a neighbouring Ag", "isotope": "35Cl", "quadrupole_coupling_size_MHz": 47.3, "highest_NQR_line_MHz": 23.7}}}, "structure": {"cell": {"a": 7.214, "c": 9.885}, "sites": [["Cs", "4b", 0, 0.5, 0], ["Ag", "2a", 0, 0, 0.2306], ["Cl", "2a", 0, 0, 0.9488], ["Cl", "8c", 0.2297, 0.2297, 0.2536]], "relaxed_in": "r²SCAN+rVV10", "starting_structure": "a calculated one from the Alexandria database"}, "ground_state": {"method": "r²SCAN+rVV10", "program": "dft", "energy_above_hull_meV_per_atom": 59, "magnetic_order": "none"}, "notes_on_the_results": {"notes": ["By Löwdin's projections, Cl1's p orbital along the axis of Vzz holds 1.81 electrons, and the two across it 1.84 each on average; Cl2's p orbital along the axis of Vzz holds 1.55 electrons, and the two across it 1.89 each on average. These counts move charge from anions to cations, so they compare only between sites with like neighbours, and to about 0.03 electron. In our tests such counts followed large changes of a gradient, but not always those of about 10%.", "The remaining notes are on the crystal's structure and ground state.", "At its size, the gap in r²SCAN+rVV10 is typically 20 to 40% too narrow, by our tests, and can be under half the real one."]}, "run_times": {"this_property": ["r²SCAN+rVV10 single point with electric field gradients (8 atoms, 144 k-points): 29 s on 4 vCPUs (Intel Xeon).", "r²SCAN+rVV10 single point (8 atoms, 144 k-points): 30 s on 4 vCPUs (Intel Xeon).", "Together these used 3.9 vCPU-minutes."]}}